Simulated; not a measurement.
{"property": "hyperfine couplings of a paramagnetic defect, as ESR and ENDOR would see them", "host": "germanium", "formula": "Ge", "defect": "Mn on a site of Ge", "symbol": "Mn_Ge", "charge": -2, "spin_S": "5/2", "method": "Every coupling is calculated by DFT, and not measured, in the plane-wave PAW program VASP 6.6.1 (a patched build), with the tensors as in Szász, Hornos, Marsman and Gali (Phys. Rev. B 88, 075202). Each is under its method's name: the screened hybrid HSE06; DD-PBE0, an unscreened hybrid with a share of 1/ε∞ = 0.065 of exact exchange (with ε∞ from HSE06 in our DFT code); the meta-GGA r²SCAN; or the GGA PBEsol. With less exact exchange a trapped carrier tends to spread further. The cell has 216 sites, on the measured lattice (at 298 K, doi:10.1107/S0021889875010965), with one mean-value k-point, a cutoff of 400 eV and the PAW files Ge_GW and Mn_pv. The starting structure and the spin came from an earlier search over sites, shapes and spins, in r²SCAN and HSE06 in our DFT code. HSE06 relaxed it at that spin, aiming at forces under 0.05 eV/Å. Each method was then made self-consistent at that one structure and spin, from HSE06's orbitals. To show the one k-point's error, which is probably smaller in the hybrids, PBEsol was also run on a 2×2×2 Monkhorst–Pack mesh. The contact term includes VASP's perturbative term for the core's polarisation at Mn, which VASP finds with a GGA's potential in every method. It leaves out the frozen core's polarisation at Ge. No quadrupole coupling is given for Ge, as the field gradient there depends too much on the PAW file or on spin–orbit coupling. No zero-field splitting is given, since this method can't give one for spins on heavier atoms or on separate anions. The calculation is scalar-relativistic, with no spin–orbit coupling, and so has no g shift and no orbital term. It has no vibrations either. Nuclear spins, moments and abundances are from EasySpin's table, after Stone (IAEA INDC(NDS)-0658 and 0650).", "lab_check": "For transition-metal guests' own nuclei, the method missed its check against 28 measured couplings: HSE06's median error in a coupling's size was 39%, with 8 within 30%. DD-PBE0's was 39%, r²SCAN's 51% and PBEsol's 48%. Even the 16 d³ and d⁵ ions of V to Fe, which have little orbital moment, were all too small in size in HSE06, by 30 to 57%. The 5 d⁷ and d⁸ ions of Co, Ni and Cu, whose orbital term is left out, were all too large, by 15 to 216%. For nuclei other than transition-metal guests' own, the method passed its check against 73 measured couplings of 45 centres: HSE06's median error in a coupling's size was 7%, with 65 within 30%. DD-PBE0's was 7%, r²SCAN's 10% and PBEsol's 19%. HSE06's median error in 16 measured quadrupole couplings' sizes was 8%, and 58 of 71 centres had the point group of their source's model. Signs weren't checked, and many of the measured values were read from abstracts or from others' tables. Another 8 measured centres have no finished calculation.", "known_error": "In tests in HSE06 on a few centres, the largest coupling of the atom with the most spin changed by up to 7% in a cell twice as large (5 centres, in SiC, AlN, Si₃N₄ and HfO₂), by up to 3% with a higher cutoff and finer grids (9 centres), and by under 1% when relaxed further (10). In the first two of those tests, weaker couplings changed by up to 11% and 6%. All of those were at the Γ point. For five more centres in smaller cells of InGaZnO₄, In₂O₃ and ZnO, three of them at a mean-value point, the higher cutoff and finer grids changed none by over 4%. In narrower gaps the spin reaches further, and the errors are larger: for Se⁺ in Si, in PBEsol, 512 sites on a mesh changed the nearest Si's coupling by about 20%, and a weaker one by over a factor of two. Each PAW file was tested on a few small radicals or free ions, against all-electron X2C in PySCF in the same functional, with the coupling's operator by our own code. Each isotope below has VASP's error in a for the worst test with s-like spin, and for the worst with pure p or d spin, whose a comes from polarisation alone, where there was such a test. Those errors are percentages of the all-electron HSE06 value, and a positive one lies on the side away from zero. With p or d spin, much of r²SCAN's and PBEsol's difference from HSE06 in a is this error in the core's treatment, so b and the atoms' spins compare the functionals more fairly. The field gradients weren't tested in that way. Quadrupole couplings of B, Zn, Ga, Ge and In may be somewhat off. Searching 47 defects again, with three times the random moves, found a state that was over 0.1 eV lower at 5 of their 154 stable charges (3%), all in oxides.", "definitions": "Couplings are for H = S·A·I, with the state's whole spin S, and include the sign of the isotope's magnetic moment. The isotropic part a is the contact term. The axial part b is half of the dipolar principal value of largest size, so an axial tensor has a + 2b along its axis and a − b across it. At g = 2, 28.0 MHz splits a line by 1 mT. Vzz is the electric field gradient's principal value of largest size, and η is |Vxx − Vyy|/|Vzz|. In the methods other than HSE06, b and Vzz are from the principal values whose axes lie nearest to HSE06's. An atom's spin is the net spin, in electrons, of all the space that is nearer to it than to any other atom, so a vacancy's is shared among its neighbours. The parts by angular momentum are those within its PAW sphere, which misses much of a diffuse orbital and can take in some of a neighbour's. Places are in Å from the defect's middle. They and the axes are in the Cartesian frame of the primitive cell below. A small v is a vacancy.", "notes": ["In PBEsol on the mesh a level is partly filled, or a filled one lies above an empty one, so there the state isn't a gapped ground state at this spin.", "Spin lies in the d shell of Mn. Except in high-spin d⁵ and octahedral d³, the missing orbital term can change its couplings by up to a factor of three, or even their sign."], "structure_in_HSE06": {"in_words": "One Mn lies on a 4-fold site of Ge, with 4 Ge at 2.45 to 2.46 Å.", "atoms_as_element_x_y_z_spin": ["Mn 0.00 0.00 0.00 4.63", "Ge -1.44 1.40 -1.41 0.00", "Ge 1.41 1.40 1.44 0.00", "Ge 1.40 -1.44 -1.40 0.00", "Ge -1.42 -1.42 1.42 0.00"]}, "spin_on_all_atoms_by_element": {"HSE06": {"Ge": 0.37, "Mn": 4.63}, "DD-PBE0": {"Ge": 0.67, "Mn": 4.33}, "r²SCAN": {"Ge": 0.56, "Mn": 4.44}, "PBEsol": {"Ge": 0.86, "Mn": 4.14}, "PBEsol on the mesh": {"Ge": 0.86, "Mn": 4.14}}, "isotopes": {"⁵⁵Mn": {"I": "5/2", "γ/2π_MHz/T": 10.529, "Q_barn": 0.33, "natural_abundance_percent": 100.0, "tests_on_radicals": {"with pure d spin": {"all_electron_a_in_HSE06_MHz": -291, "VASP's_error_percent": {"HSE06": -9, "r²SCAN": 13, "PBEsol": 0}}}}, "⁷³Ge": {"I": "9/2", "γ/2π_MHz/T": -1.49, "Q_barn": -0.19, "natural_abundance_percent": 7.73, "tests_on_radicals": {"with s-like spin": {"all_electron_a_in_HSE06_MHz": -209, "VASP's_error_percent": {"HSE06": 1, "r²SCAN": -2, "PBEsol": 1}}, "with pure p spin": {"all_electron_a_in_HSE06_MHz": -60.2, "VASP's_error_percent": {"HSE06": -3, "r²SCAN": -14, "PBEsol": 0}}, "VASP's_error_in_b_in_HSE06_percent": 1}}}, "about_the_shells": "No symmetry was imposed on the runs. The approximate point group has those of the crystal's operations that keep the nearby atoms within 0.07 Å (0.2 Å in a flexible network, if its bonds match), and the main spins and their couplings within 15%, in HSE06 or on a mesh if one was run. Spins and tensors are averaged over it, since the supercell and its k-point often have less symmetry than the defect. Where they split like nuclei by more than that, the group found is too low. A shell is the nuclei of one element that lie about as far from the defect's middle and whose principal values match within about 5% of the largest, by symmetry or by chance. Its values are their mean, and its place, neighbours and axis are those of one of them. Only the defect's own atoms, those with the most spin and the most strongly coupled are given, and none that lies nearly as close to the defect's image in the next cell. The values are for one frozen structure, whose spin can be gathered on fewer atoms than ESR finds. A real centre that hops or tunnels between like distortions shows their average, and one on another of the host's sites may differ.", "approximate_point_group": "Td", "shells": [{"nucleus": "⁵⁵Mn", "count": 1, "role": "the defect's own and the one with the most spin in HSE06", "place_Å": "0.00 0.00 0.00", "neighbours": "4 Ge at 2.45 to 2.46 Å", "spin_on_each_atom": {"HSE06": 4.628, "DD-PBE0": 4.333, "r²SCAN": 4.438, "PBEsol": 4.14, "PBEsol on the mesh": 4.139}, "spin_in_its_sphere_in_HSE06": {"s": 0.041, "p": 0.082, "d": 4.138}, "isotropic_a_MHz": {"HSE06": -48.7, "DD-PBE0": -35.5, "r²SCAN": 2.69, "PBEsol": -29.8, "PBEsol on the mesh": -30.1}, "core's_part_of_a_in_HSE06_MHz": -215, "axial_b_MHz": {"HSE06": 0.0, "DD-PBE0": 0.0, "r²SCAN": 0.0, "PBEsol": 0.0, "PBEsol on the mesh": 0.0}, "principal_values_in_HSE06_MHz": [-48.7, -48.7, -48.7], "quadrupole_coupling_eQVzz/h_MHz": {"HSE06": 0.0, "DD-PBE0": 0.0, "r²SCAN": 0.0, "PBEsol": 0.0, "PBEsol on the mesh": 0.0}}, {"nucleus": "⁷³Ge", "count": 4, "place_Å": "-1.42 -1.42 1.42", "from_the_nearest_atom_with_the_most_spin_Å": 2.46, "neighbours": "3 Ge at 2.43 to 2.44 Å and 1 Mn at 2.46 Å", "spin_on_each_atom": {"HSE06": -0.003, "DD-PBE0": 0.019, "r²SCAN": 0.005, "PBEsol": 0.031, "PBEsol on the mesh": 0.031}, "spin_in_its_sphere_in_HSE06": {"s": -0.008, "p": -0.034, "d": 0.009}, "isotropic_a_MHz": {"HSE06": 4.22, "DD-PBE0": 2.4, "r²SCAN": 2.89, "PBEsol": 2.38, "PBEsol on the mesh": 2.36}, "axial_b_MHz": {"HSE06": 0.25, "DD-PBE0": 0.11, "r²SCAN": 0.2, "PBEsol": 0.04, "PBEsol on the mesh": 0.04}, "principal_values_in_HSE06_MHz": [4.71, 3.98, 3.98], "axis_of_b_in_HSE06": "0.58 0.58 -0.58"}, {"nucleus": "⁷³Ge", "count": 12, "place_Å": "-0.05 2.82 -2.82", "from_the_nearest_atom_with_the_most_spin_Å": 3.99, "neighbours": "4 Ge at 2.43 to 2.46 Å", "spin_on_each_atom": {"HSE06": 0.012, "DD-PBE0": 0.017, "r²SCAN": 0.016, "PBEsol": 0.02, "PBEsol on the mesh": 0.019}, "spin_in_its_sphere_in_HSE06": {"s": 0.004, "p": 0.004}, "isotropic_a_MHz": {"HSE06": -2.77, "DD-PBE0": -3.56, "r²SCAN": -3.56, "PBEsol": -3.99, "PBEsol on the mesh": -3.99}, "axial_b_MHz": {"HSE06": -0.11, "DD-PBE0": -0.14, "r²SCAN": -0.14, "PBEsol": -0.14, "PBEsol on the mesh": -0.14}, "principal_values_in_HSE06_MHz": [-3.0, -2.66, -2.66], "axis_of_b_in_HSE06": "0.59 0.57 -0.57"}, {"nucleus": "⁷³Ge", "count": 12, "place_Å": "-1.41 -4.26 4.26", "from_the_nearest_atom_with_the_most_spin_Å": 6.19, "neighbours": "4 Ge at 2.44 to 2.45 Å", "spin_on_each_atom": {"HSE06": 0.008, "DD-PBE0": 0.012, "r²SCAN": 0.012, "PBEsol": 0.014, "PBEsol on the mesh": 0.014}, "spin_in_its_sphere_in_HSE06": {"s": 0.002, "p": 0.003}, "isotropic_a_MHz": {"HSE06": -1.4, "DD-PBE0": -2.05, "r²SCAN": -1.95, "PBEsol": -2.46, "PBEsol on the mesh": -2.47}, "axial_b_MHz": {"HSE06": -0.08, "DD-PBE0": -0.11, "r²SCAN": -0.11, "PBEsol": -0.12, "PBEsol on the mesh": -0.12}, "principal_values_in_HSE06_MHz": [-1.56, -1.33, -1.31], "axis_of_b_in_HSE06": "0.64 0.54 -0.54"}, {"nucleus": "⁷³Ge", "count": 12, "place_Å": "-0.01 5.65 -5.66", "from_the_nearest_atom_with_the_most_spin_Å": 8.0, "neighbours": "4 Ge at 2.44 to 2.45 Å", "spin_on_each_atom": {"HSE06": 0.004, "DD-PBE0": 0.006, "r²SCAN": 0.005, "PBEsol": 0.007, "PBEsol on the mesh": 0.007}, "spin_in_its_sphere_in_HSE06": {"p": 0.002}, "isotropic_a_MHz": {"HSE06": -0.6, "DD-PBE0": -0.94, "r²SCAN": -0.91, "PBEsol": -1.15, "PBEsol on the mesh": -1.14}, "axial_b_MHz": {"HSE06": -0.03, "DD-PBE0": -0.04, "r²SCAN": -0.04, "PBEsol": -0.05, "PBEsol on the mesh": -0.05}, "principal_values_in_HSE06_MHz": [-0.66, -0.58, -0.58]}], "agreement_between_methods": {"about": "Each is against HSE06. The overlap is 1 − Σ|s − s′|/Σ(|s| + |s′|) over all atoms, and is 1 where their spins are the same. The counts and the mean are over the shells above that have a principal value of 5 MHz or more in HSE06, and the mean is of the changes' sizes, in the principal value whose axis lies nearest to that of HSE06's largest.", "DD-PBE0": {"overlap_of_the_atoms'_spins": 0.94, "shells_with_the_same_sign_of_a": "1 of 1", "mean_change_in_the_largest_principal_value_percent": 27}, "r²SCAN": {"overlap_of_the_atoms'_spins": 0.96, "shells_with_the_same_sign_of_a": "0 of 1", "mean_change_in_the_largest_principal_value_percent": 106}, "PBEsol": {"overlap_of_the_atoms'_spins": 0.9, "shells_with_the_same_sign_of_a": "1 of 1", "mean_change_in_the_largest_principal_value_percent": 39}}, "host_crystal": {"space_group": "Fd-3m", "primitive_cell_Å": ["0.0000 2.8289 -2.8289", "-2.8285 -2.8288 0.0000", "0.0000 2.8289 2.8289"], "supercell_matrix": [[3, 6, 3], [3, 0, 3], [3, 0, -3]], "nearest_image_Å": 17}, "run_times": ["a rough start in PBEsol or PBEsol+U, an HSE06 relaxation, and the couplings in HSE06 and then in the three other methods, and in PBEsol on a mesh, in VASP (216 atoms): 31,463 s on 32 vCPUs (AMD EPYC)."]}